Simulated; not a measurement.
{"formula": "Ca2ScAg2", "space_group": "P4/mbm", "property": "relaxed structure and formation energy", "method": {"name": "r²SCAN", "program": "dft", "known_error": "On alloys and other crystals with few anions or none in our tests, it missed measured formation enthalpies by 0.05 eV per atom and volumes by 1.5% on average. Its competing phases and elements may have used any of our builds. Put on one zero, their energies agreed within 0.13 meV per atom in nine of ten, but about one magnetic run in fifty ended in another state."}, "notes": ["A learned potential took the relaxation's first steps, and DFT finished it. No distortion of lower symmetry was looked for, except any that an order of spins or orbitals brings, so the crystal may be unstable against one.", "The hull is built from a list of measured and predicted phases of these elements, in the same method. Most of those were relaxed by a learned potential and then loosely by DFT, which in a few left the potential's cell as it was.", "In our tests the cohesive energies of 22 transition metals missed by 0.4 eV per atom on average, and a compound carries its elements' errors in proportion.", "The states at the Fermi level are averaged over about 0.1 eV.", "The formation energy is relative to fcc Ca, hcp Sc (ferromagnetic in r²SCAN, unlike the real metal; the moments lower that metal by about 40 meV per Sc atom) and fcc Ag.", "Our list of phases has no other structure of this formula, so none was compared."], "values": {"formation_energy_eV_per_atom": -0.167, "energy_above_hull_meV_per_atom": 86, "cohesive_energy_eV_per_atom": 2.95, "band_gap_eV": 0.0, "states_at_fermi_level_per_eV_per_atom": 0.6, "unenhanced_sommerfeld_coefficient_mJ_per_K2_per_mol_of_atoms": 1.41, "density_g_per_cm3": 4.34, "volume_Å3_per_atom": 26.1, "magnetic_order": "none", "dimensions_of_bonding": 3, "is_polar": false, "nearest_neighbours_Å": {"Ag–Ag": 2.83, "Sc–Ag": 3.0, "Ca–Ag": 3.1}, "neighbours": {"Ca": "6 Ag (2 at 3.10 and 4 at 3.22 Å), 4 Sc at 3.61 Å and 1 Ca at 3.69 Å", "Sc": "4 Ag at 3.00 Å and 8 Ca at 3.61 Å [distorted cuboctahedron]", "Ag": "1 Ag at 2.83 Å, 2 Sc at 3.00 Å and 6 Ca (2 at 3.10 and 4 at 3.22 Å)"}, "lowest_mixture_of_other_formulas": [{"formula": "Ca5Ag3", "space_group": "I4/mcm", "share_of_atoms": 0.4, "formation_energy_eV_per_atom": -0.257, "structure_is_from": "the Materials Project"}, {"formula": "CaAg", "space_group": "Cmcm", "share_of_atoms": 0.3, "formation_energy_eV_per_atom": -0.306, "structure_is_from": "the Materials Project"}, {"formula": "Sc2Ag", "space_group": "Fd-3m", "share_of_atoms": 0.3, "formation_energy_eV_per_atom": -0.195, "structure_is_from": "Alexandria"}], "energy_above_that_mixture_meV_per_atom": 86}, "structure": {"cell": {"a": 7.656, "c": 4.453}, "sites": [["Ca", "4g", 0.1706, 0.6706, 0], ["Sc", "2b", 0, 0, 0.5], ["Ag", "4h", 0.3693, 0.8693, 0.5]], "relaxed_in": "r²SCAN", "before_relaxation": {"source": "a calculated one from the Alexandria database", "space_group": "P4/mbm", "cell": {"a": 7.703, "c": 4.453}, "sites": [["Ca", "4g", 0.1699, 0.6699, 0], ["Sc", "2b", 0, 0, 0.5], ["Ag", "4h", 0.3676, 0.8676, 0.5]]}}, "notes_on_the_results": {"notes": ["No lower state came from starting with parallel or opposed spins."]}, "run_times": {"relaxation_and_ground_state": ["The learned potential PET-MAD, first guess at the structure, which DFT may not use (10 atoms): 13 s on 4 vCPUs (AMD EPYC).", "r²SCAN single point, 7 runs (10 atoms): from 11 s (128 k-points, light settings) to 24 s (128 k-points, spin-polarised, light settings) on 4 vCPUs (AMD EPYC), summing to 2.0 min.", "r²SCAN single point, 3 runs (20 atoms, 64 k-points, spin-polarised, light settings): 18 to 22 s each on 16 vCPUs (AMD EPYC), summing to 59 s.", "r²SCAN relaxation (10 atoms, 160 k-points, 4 steps): 8 s on 16 vCPUs (AMD EPYC).", "r²SCAN single point with band energies (10 atoms, 225 k-points, bands at 108 k-points): 17 s on 16 vCPUs (AMD EPYC).", "Together these used 31 vCPU-minutes."]}}